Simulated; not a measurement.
{"formula": "Li4Yb(BO3)2", "space_group": "Pnnm", "property": "electric field gradients and quadrupole couplings", "method": {"name": "r²SCAN", "program": "dft", "known_error": "In our tests on 74 crystals, 83 quadrupole couplings of various elements lay typically 10% from the measured ones, and within 25% four times in five, though small ones can be far off."}, "notes": ["The gradients are for atoms at rest. Vzz is the tensor's principal value of largest size. A coupling is the size of eQVzz/h, for the isotope's tabulated quadrupole moment Q (Stone, IAEA, INDC(NDS)-0833, 2021). A site's number counts its element's sites in the structure's order.", "Spin–orbit coupling is left out, which can move the gradients at and beside Yb. In our tests it moved some heavy elements' by next to nothing, and Bi's in Bi₂Se₃ by over half.", "The remaining notes are on the crystal's structure and ground state.", "r²SCAN binds trivalent Yb too weakly, by about 0.6 eV for each Yb atom beyond its usual error, and divalent YbCl₂ by 0.4, in our tests against measurement."], "caution": "Some of these results are doubtful; see the notes after them.", "values": {"sites": {"Li1": {"Vzz_1e21_V_per_m2": 0.08, "asymmetry": 0.96, "isotope": "7Li", "quadrupole_coupling_size_MHz": 0.082, "highest_NQR_line_MHz": 0.047}, "Li2": {"Vzz_1e21_V_per_m2": -0.18, "asymmetry": 0.68, "isotope": "7Li", "quadrupole_coupling_size_MHz": 0.171, "highest_NQR_line_MHz": 0.092}, "Yb": {"Vzz_1e21_V_per_m2": null}, "B": {"Vzz_1e21_V_per_m2": 2.65, "asymmetry": 0.09, "Vzz_axis": "along c", "isotope": "11B", "quadrupole_coupling_size_MHz": 2.61, "highest_NQR_line_MHz": 1.3}, "O1": {"Vzz_1e21_V_per_m2": -6.3, "asymmetry": 0.66, "isotope": "17O", "quadrupole_coupling_size_MHz": 3.9, "highest_NQR_line_MHz": 1.09}, "O2": {"Vzz_1e21_V_per_m2": -5.76, "asymmetry": 0.72, "isotope": "17O", "quadrupole_coupling_size_MHz": 3.56, "highest_NQR_line_MHz": 0.987}, "O3": {"Vzz_1e21_V_per_m2": 5.27, "asymmetry": 0.93, "isotope": "17O", "quadrupole_coupling_size_MHz": 3.26, "highest_NQR_line_MHz": 0.873}}}, "structure": {"cell": {"a": 8.085, "b": 9.208, "c": 3.494}, "sites": [["Li", "4g", 0.1681, 0.4521, 0], ["Li", "4g", 0.4862, 0.802, 0], ["Yb", "2a", 0, 0, 0], ["B", "4g", 0.2272, 0.7106, 0], ["O", "4g", 0.0708, 0.6515, 0], ["O", "4g", 0.2543, 0.8592, 0], ["O", "4g", 0.3634, 0.6189, 0]], "relaxed_in": "r²SCAN", "starting_structure": "a guess, made by putting other elements into another crystal's structure, and relaxing or resizing it with learned potentials"}, "ground_state": {"method": "r²SCAN", "program": "dft", "energy_above_hull_meV_per_atom": 19, "magnetic_order": "none"}, "notes_on_the_results": {"notes": ["In 10²¹ V/m², Vzz comes out as +13.6 (asymmetry 0.34) at Yb. That isn't given as a value, since the f shell may be partly filled, and this calculation can't be relied on for which of its orbitals are filled.", "By Löwdin's projections, B's p orbital along the axis of Vzz holds 0.58 electrons, and the two across it 0.66 each on average. These counts move charge from anions to cations, so they compare only between sites with like neighbours, and to about 0.03 electron. In our tests an imbalance of under 0.2 electron followed the gradient poorly.", "At Li1, Li2, O1, O2 and O3, a coarser mesh of k-points may change the gradient by up to a quarter, or by 0.04 × 10²¹ V/m² where it is small.", "Where the asymmetry is near 1, Vzz's sign and axis say little.", "The remaining notes are on the crystal's structure and ground state.", "r²SCAN puts ytterbium's filled 4f states too high, which often closes a gap. In that functional the crystal's electrons nearly fill whole bands, so the real one may well be a semiconductor.", "Spin–orbit coupling takes the ground state's density of states at the Fermi level from 0.12 to 0.00 per eV per atom."]}, "run_times": {"this_property": ["r²SCAN single point with electric field gradients, 2 runs (26 atoms): 16 s (216 k-points) and 27 s (400 k-points) on 16 vCPUs (Intel Xeon).", "r²SCAN single point (26 atoms, 360 k-points): 32 s on 16 vCPUs (Intel Xeon).", "Together these used 20 vCPU-minutes."]}}